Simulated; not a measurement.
{"formula": "ZnGa2Te4", "space_group": "I-4", "property": "surface energy and band edges", "of": {"face": "(0 0 1)", "terminations": ["Ga, with 2 Te at 1.38 Å beneath it as cut", "2 Te, with ZnGa at 1.58 Å beneath it as cut"]}, "method": {"name": "r²SCAN+rVV10 on a slab", "program": "dft"}, "notes": ["The cut breaks 5.6 Ga–Te (2.63 Å) bonds per nm², for the two new faces together.", "The slab's two sides differ, so its energy and stress are their means, and any pair of numbers is in the order of the terminations.", "The slab is bare and stoichiometric. A learned potential (PET-OMat) chose its cut.", "The values leave out spin–orbit coupling.", "The remaining notes are on the crystal's structure and ground state.", "The gap in r²SCAN+rVV10 is typically 20 to 30% too narrow, by our tests.", "With spin–orbit coupling a gap in r²SCAN+rVV10 is usually too narrow, so it needn't be nearer the real one than the gap without."], "caution": "Some of these results are doubtful; see the notes after them.", "values": {"mean_surface_energy_J_per_m2": null, "ionisation_energy_eV": null, "electron_affinity_eV": null}, "structure": {"cell": {"a": 5.971, "c": 11.811}, "sites": [["Zn", "2a", 0, 0, 0], ["Ga", "2b", 0, 0, 0.5], ["Ga", "2c", 0, 0.5, 0.25], ["Te", "8g", 0.2327, 0.2645, 0.6335]], "relaxed_in": "r²SCAN+rVV10", "starting_structure": "a calculated one from the Materials Project", "slab": {"atoms": 28, "thickness_A": 23.6, "surface_cell": {"a": 5.97, "b": 5.97, "gamma": 90.0}}}, "ground_state": {"method": "r²SCAN+rVV10", "program": "dft", "energy_above_hull_meV_per_atom": 0, "magnetic_order": "none"}, "notes_on_the_results": {"notes": ["As cut, the slab has an electric field inside, from a polar cut or from charge that passes between its sides, and it wasn't relaxed. Another termination of this face needn't have one. Such a field tilts a slab's levels, and makes its energy depend on its thickness. So its figures are unreliable, and none is given as a value."], "on_the_method": {"known_error": "None applies, since it gives no value."}}, "run_times": {"this_property": ["The learned potential PET-OMat, first guess at the structure, which DFT may not use (7 atoms): 9 s on 4 vCPUs (AMD EPYC).", "The learned potential PET-OMat, screening and relaxations of candidate slabs, 5 runs (at most 128 atoms): from 45 s (1 face) to 3.5 min (14 faces) on 16 vCPUs, summing to 7.1 min.", "r²SCAN+rVV10 single point, 31 runs: from 8 s (14 atoms, 40 k-points) to 7.0 min (84 atoms, 32 k-points, cell with vacuum) on 16 vCPUs (AMD EPYC), summing to 38 min.", "r²SCAN+rVV10 single point, 4 runs: from 11 s (7 atoms, 54 k-points) to 18 s (14 atoms, 36 k-points) on 4 vCPUs (AMD EPYC), summing to 58 s.", "r²SCAN+rVV10 single point, 3 runs (7 atoms): from 8 s (64 k-points) to 1.7 min (1,024 k-points) on 4 vCPUs, summing to 2.0 min.", "r²SCAN+rVV10 single point (14 atoms, 36 k-points): 9 s on 16 vCPUs (Intel Xeon).", "r²SCAN+rVV10 relaxation in a fixed cell, 6 runs (cell with vacuum): from 32 s (28 atoms, 6 k-points, 5 steps) to 2.0 min (84 atoms, 4 k-points, 6 steps) on 16 vCPUs (AMD EPYC), summing to 7.8 min.", "r²SCAN+rVV10 single point with band energies, 3 runs (cell with vacuum): from 90 s (42 atoms, 8 k-points, bands at 18 k-points) to 2.9 min (84 atoms, 6 k-points, bands at 14 k-points) on 16 vCPUs (AMD EPYC), summing to 6.7 min.", "r²SCAN+rVV10 single point with band energies, 2 runs (7 atoms, bands at 1 k-point): 8 s (32 k-points) and 9 s (75 k-points) on 4 vCPUs (AMD EPYC).", "HSE06 single point with band energies (7 atoms, 75 k-points, bands at 4 k-points): 24 s on 16 vCPUs (AMD EPYC).", "HSE06 single point, 3 runs (cell with vacuum): from 1.7 min (28 atoms, 6 k-points) to 3.7 min (56 atoms, 4 k-points) on 16 vCPUs (AMD EPYC), summing to 9.0 min.", "Together these used 19 vCPU-hours.", "These runs were for 10 cuts of its faces together."]}}